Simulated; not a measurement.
{"formula": "Sr5Ga6O14", "space_group": "P2_1/c", "property": "Raman spectrum", "method": {"name": "harmonic modes at Γ, from force constants, Born charges and Raman tensors by perturbation theory in r²SCAN, with Placzek's formula for a powder's areas at 532 nm and 300 K, off resonance", "program": "The DFT code, with our own scripts for the modes, their symmetries and their areas", "known_error": "In our tests on 40 insulators, half of 110 measured Raman lines were met within 1.4%, and nine in ten within 7%; the line of largest area was the one that is measured strongest in 8 of 10 crystals (whose spectra we took from memory), and no efficiency was set against a measured one."}, "notes": ["Strongest means of largest area. Widths aren't calculated, and a narrow line may stand taller.", "Only a few kinds of bond are examined in naming a mode's motion, so it may also stretch others.", "The remaining notes are on the crystal's structure and ground state.", "The measured crystal that matches it was made under high pressure, and may be only metastable at normal pressure.", "The gap in r²SCAN is typically 20 to 30% too narrow, by our tests."], "caution": "Some of these results are doubtful; see the notes after them.", "values": {"lines_allowed_by_symmetry": 72, "strongest_line_cm-1": 684, "strongest_line_percent_of_area": 14, "strongest_line_efficiency_1e-9_per_cm_per_sr": 27, "total_efficiency_1e-9_per_cm_per_sr": 190, "lines": [{"frequency_cm-1": 48, "symmetry": "Bg", "area_percent_of_strongest": null, "kinetic_energy_and_motion": "Ga 45%, Sr 29%, O 26%"}, {"frequency_cm-1": 73, "symmetry": "Ag", "area_percent_of_strongest": 4, "kinetic_energy_and_motion": "Ga 46%, Sr 35%, O 19%"}, {"frequency_cm-1": 76, "symmetry": "Bg", "area_percent_of_strongest": 3, "kinetic_energy_and_motion": "Sr 64%, Ga 19%, O 18%"}, {"frequency_cm-1": 80, "symmetry": "Ag", "area_percent_of_strongest": 13, "kinetic_energy_and_motion": "Sr 65%, Ga 24%"}, {"frequency_cm-1": 83, "symmetry": "Ag", "area_percent_of_strongest": 3, "kinetic_energy_and_motion": "Sr 73%"}, {"frequency_cm-1": 96, "symmetry": "Bg", "area_percent_of_strongest": "<1", "kinetic_energy_and_motion": "Sr 61%, Ga 28%"}, {"frequency_cm-1": 99, "symmetry": "Bg", "area_percent_of_strongest": 2, "kinetic_energy_and_motion": "Sr 55%, Ga 36%"}, {"frequency_cm-1": 105, "symmetry": "Ag", "area_percent_of_strongest": 12, "kinetic_energy_and_motion": "Sr 48%, Ga 38%"}, {"frequency_cm-1": 118, "symmetry": "Ag", "area_percent_of_strongest": 9, "kinetic_energy_and_motion": "Ga 50%, Sr 34%, O 16%"}, {"frequency_cm-1": 120, "symmetry": "Ag", "area_percent_of_strongest": 4, "kinetic_energy_and_motion": "Sr 65%, Ga 23%"}, {"frequency_cm-1": 121, "symmetry": "Bg", "area_percent_of_strongest": 5, "kinetic_energy_and_motion": "Sr 56%, Ga 32%"}, {"frequency_cm-1": 124, "symmetry": "Ag", "area_percent_of_strongest": 5, "kinetic_energy_and_motion": "Sr 52%, Ga 34%"}, {"frequency_cm-1": 127, "symmetry": "Bg", "area_percent_of_strongest": 1, "kinetic_energy_and_motion": "Sr 70%, Ga 21%"}, {"frequency_cm-1": 132, "symmetry": "Bg", "area_percent_of_strongest": "<1", "kinetic_energy_and_motion": "Sr 61%, O 30%"}, {"frequency_cm-1": 149, "symmetry": "Ag", "area_percent_of_strongest": 4, "kinetic_energy_and_motion": "O 35%, Ga 34%, Sr 32%"}, {"frequency_cm-1": 157, "symmetry": "Bg", "area_percent_of_strongest": 3, "kinetic_energy_and_motion": "Sr 43%, Ga 40%, O 17%"}, {"frequency_cm-1": 158, "symmetry": "Ag", "area_percent_of_strongest": 2, "kinetic_energy_and_motion": "Ga 43%, Sr 33%, O 24%"}, {"frequency_cm-1": 161, "symmetry": "Bg", "area_percent_of_strongest": "<1", "kinetic_energy_and_motion": "Ga 51%, O 30%, Sr 19%"}, {"frequency_cm-1": 165, "symmetry": "Ag", "area_percent_of_strongest": 10, "kinetic_energy_and_motion": "O 47%, Ga 38%"}, {"frequency_cm-1": 174, "symmetry": "Ag", "area_percent_of_strongest": 8, "kinetic_energy_and_motion": "Ga 48%, O 31%, Sr 21%"}, {"frequency_cm-1": 175, "symmetry": "Bg", "area_percent_of_strongest": 2, "kinetic_energy_and_motion": "Ga 53%, O 39%"}, {"frequency_cm-1": 183, "symmetry": "Bg", "area_percent_of_strongest": 1, "kinetic_energy_and_motion": "O 46%, Ga 43%"}, {"frequency_cm-1": 184, "symmetry": "Ag", "area_percent_of_strongest": "<1", "kinetic_energy_and_motion": "Ga 50%, O 31%, Sr 20%"}, {"frequency_cm-1": 187, "symmetry": "Bg", "area_percent_of_strongest": "<1", "kinetic_energy_and_motion": "Ga 55%, O 23%, Sr 22%"}, {"frequency_cm-1": 198, "symmetry": "Bg", "area_percent_of_strongest": 13, "kinetic_energy_and_motion": "O 51%, Ga 33%, Sr 17%"}, {"frequency_cm-1": 199, "symmetry": "Ag", "area_percent_of_strongest": 14, "kinetic_energy_and_motion": "Ga 45%, O 43%"}, {"frequency_cm-1": 202, "symmetry": "Ag", "area_percent_of_strongest": 1, "kinetic_energy_and_motion": "Ga 40%, Sr 35%, O 25%"}, {"frequency_cm-1": 207, "symmetry": "Bg", "area_percent_of_strongest": 2, "kinetic_energy_and_motion": "Ga 55%, O 33%"}, {"frequency_cm-1": 220, "symmetry": "Bg", "area_percent_of_strongest": 1, "kinetic_energy_and_motion": "O 42%, Ga 39%, Sr 19%"}, {"frequency_cm-1": 229, "symmetry": "Bg", "area_percent_of_strongest": 36, "kinetic_energy_and_motion": "O 61%, Ga 26%"}, {"frequency_cm-1": 231, "symmetry": "Ag", "area_percent_of_strongest": 43, "kinetic_energy_and_motion": "O 63%, Ga 22%, Sr 16%"}, {"frequency_cm-1": 238, "symmetry": "Ag", "area_percent_of_strongest": 7, "kinetic_energy_and_motion": "O 59%, Ga 33%"}, {"frequency_cm-1": 245, "symmetry": "Bg", "area_percent_of_strongest": 7, "kinetic_energy_and_motion": "O 67%, Ga 26%"}, {"frequency_cm-1": 248, "symmetry": "Ag", "area_percent_of_strongest": 6, "kinetic_energy_and_motion": "O 75%, Ga 20%"}, {"frequency_cm-1": 254, "symmetry": "Bg", "area_percent_of_strongest": 5, "kinetic_energy_and_motion": "O 50%, Ga 43%"}, {"frequency_cm-1": 264, "symmetry": "Ag", "area_percent_of_strongest": 15, "kinetic_energy_and_motion": "O 71%, Ga 24%"}, {"frequency_cm-1": 266, "symmetry": "Ag", "area_percent_of_strongest": 21, "kinetic_energy_and_motion": "O 65%, Ga 32%"}, {"frequency_cm-1": 278, "symmetry": "Bg", "area_percent_of_strongest": 5, "kinetic_energy_and_motion": "O 65%, Ga 28%"}, {"frequency_cm-1": 286, "symmetry": "Ag", "area_percent_of_strongest": 9, "kinetic_energy_and_motion": "O 83%"}, {"frequency_cm-1": 295, "symmetry": "Bg", "area_percent_of_strongest": 11, "kinetic_energy_and_motion": "O 84%"}, {"frequency_cm-1": 302, "symmetry": "Ag", "area_percent_of_strongest": 8, "kinetic_energy_and_motion": "O 61%, Ga 33%"}, {"frequency_cm-1": 304, "symmetry": "Bg", "area_percent_of_strongest": 1, "kinetic_energy_and_motion": "O 85%"}, {"frequency_cm-1": 339, "symmetry": "Ag", "area_percent_of_strongest": 13, "kinetic_energy_and_motion": "O 74%, Ga 24%"}, {"frequency_cm-1": 355, "symmetry": "Bg", "area_percent_of_strongest": 3, "kinetic_energy_and_motion": "O 74%, Ga 22%"}, {"frequency_cm-1": 364, "symmetry": "Ag", "area_percent_of_strongest": 1, "kinetic_energy_and_motion": "O 88%"}, {"frequency_cm-1": 374, "symmetry": "Bg", "area_percent_of_strongest": 1, "kinetic_energy_and_motion": "O 79%"}, {"frequency_cm-1": 410, "symmetry": "Bg", "area_percent_of_strongest": 3, "kinetic_energy_and_motion": "O 87%"}, {"frequency_cm-1": 413, "symmetry": "Ag", "area_percent_of_strongest": 19, "kinetic_energy_and_motion": "O 80%, Ga 15%"}, {"frequency_cm-1": 466, "symmetry": "Ag", "area_percent_of_strongest": 13, "kinetic_energy_and_motion": "O 81%, Ga 19%"}, {"frequency_cm-1": 469, "symmetry": "Bg", "area_percent_of_strongest": 3, "kinetic_energy_and_motion": "O 76%, Ga 24%; stretches Ga–O"}, {"frequency_cm-1": 477, "symmetry": "Ag", "area_percent_of_strongest": 7, "kinetic_energy_and_motion": "O 85%; stretches Ga–O"}, {"frequency_cm-1": 480, "symmetry": "Bg", "area_percent_of_strongest": 1, "kinetic_energy_and_motion": "O 91%; stretches Ga–O"}, {"frequency_cm-1": 494, "symmetry": "Bg", "area_percent_of_strongest": 1, "kinetic_energy_and_motion": "O 89%; stretches Ga–O"}, {"frequency_cm-1": 495, "symmetry": "Ag", "area_percent_of_strongest": 12, "kinetic_energy_and_motion": "O 82%, Ga 18%; stretches Ga–O"}, {"frequency_cm-1": 507, "symmetry": "Bg", "area_percent_of_strongest": 3, "kinetic_energy_and_motion": "O 88%; stretches Ga–O"}, {"frequency_cm-1": 509, "symmetry": "Ag", "area_percent_of_strongest": 48, "kinetic_energy_and_motion": "O 81%, Ga 19%; stretches Ga–O"}, {"frequency_cm-1": 523, "symmetry": "Ag", "area_percent_of_strongest": 89, "kinetic_energy_and_motion": "O 82%, Ga 18%; stretches Ga–O"}, {"frequency_cm-1": 569, "symmetry": "Bg", "area_percent_of_strongest": "<1", "kinetic_energy_and_motion": "O 87%; stretches Ga–O"}, {"frequency_cm-1": 603, "symmetry": "Ag", "area_percent_of_strongest": 8, "kinetic_energy_and_motion": "O 88%; stretches Ga–O"}, {"frequency_cm-1": 604, "symmetry": "Bg", "area_percent_of_strongest": 15, "kinetic_energy_and_motion": "O 89%; stretches Ga–O"}, {"frequency_cm-1": 631, "symmetry": "Ag", "area_percent_of_strongest": 3, "kinetic_energy_and_motion": "O 90%; stretches Ga–O"}, {"frequency_cm-1": 633, "symmetry": "Bg", "area_percent_of_strongest": "<1", "kinetic_energy_and_motion": "O 89%; stretches Ga–O"}, {"frequency_cm-1": 643, "symmetry": "Ag", "area_percent_of_strongest": 48, "kinetic_energy_and_motion": "O 89%; stretches Ga–O"}, {"frequency_cm-1": 645, "symmetry": "Ag", "area_percent_of_strongest": 11, "kinetic_energy_and_motion": "O 89%; stretches Ga–O"}, {"frequency_cm-1": 655, "symmetry": "Bg", "area_percent_of_strongest": "<1", "kinetic_energy_and_motion": "O 83%, Ga 17%; stretches Ga–O"}, {"frequency_cm-1": 684, "symmetry": "Ag", "area_percent_of_strongest": 100, "kinetic_energy_and_motion": "O 88%; stretches Ga–O"}, {"frequency_cm-1": 685, "symmetry": "Bg", "area_percent_of_strongest": "<1", "kinetic_energy_and_motion": "O 88%; stretches Ga–O"}, {"frequency_cm-1": 707, "symmetry": "Bg", "area_percent_of_strongest": "<1", "kinetic_energy_and_motion": "O 94%; stretches Ga–O"}, {"frequency_cm-1": 715, "symmetry": "Ag", "area_percent_of_strongest": 3, "kinetic_energy_and_motion": "O 98%; stretches Ga–O"}, {"frequency_cm-1": 734, "symmetry": "Bg", "area_percent_of_strongest": "<1", "kinetic_energy_and_motion": "O 85%, Ga 15%; stretches Ga–O"}, {"frequency_cm-1": 757, "symmetry": "Bg", "area_percent_of_strongest": "<1", "kinetic_energy_and_motion": "O 94%; stretches Ga–O"}, {"frequency_cm-1": 765, "symmetry": "Ag", "area_percent_of_strongest": 2, "kinetic_energy_and_motion": "O 93%; stretches Ga–O"}], "optical_modes_by_where_symmetry_allows_them": {"Raman": "36Ag + 36Bg", "infrared": "38Au + 37Bu"}, "mean_electronic_permittivity": 3.26}, "structure": {"cell": {"a": 8.156, "b": 8.191, "c": 10.894, "beta": 92.33}, "sites": [["Sr", "2a", 0, 0, 0], ["Sr", "4e", 0.1593, 0.09, 0.469], ["Sr", "4e", 0.4083, 0.7477, 0.0026], ["Ga", "4e", 0.1043, 0.7287, 0.7394], ["Ga", "4e", 0.2688, 0.0862, 0.753], ["Ga", "4e", 0.3867, 0.0598, 0.2122], ["O", "4e", 0.1015, 0.1816, 0.8377], ["O", "4e", 0.1058, 0.7208, 0.9056], ["O", "4e", 0.1633, 0.5774, 0.1618], ["O", "4e", 0.228, 0.5819, 0.6515], ["O", "4e", 0.3369, 0.2381, 0.6387], ["O", "4e", 0.4133, 0.0586, 0.3771], ["O", "4e", 0.4243, 0.0104, 0.8654]], "relaxed_in": "r²SCAN", "starting_structure": "a measured one from the Crystallography Open Database"}, "ground_state": {"method": "r²SCAN", "program": "dft", "energy_above_hull_meV_per_atom": 4, "magnetic_order": "none"}, "notes_on_the_results": {"notes": ["Its lines under 50 cm⁻¹ aren't counted among the strongest, in the shares or in the efficiencies. They lie close to the laser's own line, and their areas go nearly as the inverse square of an unsure frequency. As calculated, and in percent of the strongest line above 50 cm⁻¹, the area is 3 at 48 cm⁻¹.", "The line at 523 cm⁻¹ is 89% as strong as the strongest, so a small error could make them change places.", "In the vibration at 684 cm⁻¹, with the largest move of an atom taken as 0.1 Å, the first-order changes of length include −0.02 to +0.12 Å for Ga–O (1.80 to 1.89 Å long, and changing most at 1.80) and −0.06 to 0.00 Å for Sr–O (2.35 to 2.82 Å long, and changing most at 2.46).", "For the three strongest lines above 50 cm⁻¹, the sites with at least 15% of the kinetic energy are: O6 (77%) in the Ag line at 684 cm⁻¹; O7 (58%) in the Ag line at 523 cm⁻¹; O2 (54%) in the Ag line at 643 cm⁻¹. An element's sites are numbered in the structure's order.", "A separate calculation of its harmonic spectrum, by frozen waves, found no imaginary mode at its own wavevectors."]}, "run_times": {"this_property": ["r²SCAN DFPT Γ-point phonons, permittivity and Born charges with their ground state (50 atoms, 18 k-points, further k-points of its own for the field's response): 5.1 min on 16 vCPUs (AMD EPYC).", "r²SCAN DFPT Raman tensors and χ⁽²⁾ with their ground state (50 atoms, 2×2×2 k-mesh, 3×3×3 k-mesh for the density and further k-points of its own for the field's response): 6.5 min on 16 vCPUs (AMD EPYC).", "Together these used 3.1 vCPU-hours."]}}